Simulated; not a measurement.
{"formula": "AgCd2AlTe4", "space_group": "I-42m", "property": "point defect", "of": {"defect": "Ag vacancy"}, "method": {"name": "r²SCAN+rVV10 supercell at one k-point, searched from several starting structures in PBEsol, corrected for its size, and set against HSE06's band edges", "program": "VASP 6.6.1, with our DFT code for the band edges and the permittivity, and pydefect 0.10.1 for the correction", "known_error": "This sort of defect wasn't checked systematically, but donors' levels deeper than 0.1 eV were 0.4 eV from measured ones on average, and anion vacancies' 0.6 eV; formation energies were 0.5 eV off for Schottky and Frenkel pairs, nearly all in halides, and a like calculation of neutral oxygen vacancies was 0.8 eV off."}, "notes": ["Charges from +1 to −1 were calculated, in a supercell of 48 atoms whose images lie 11.9 Å apart. There, at one mean-value k-point, away from Γ, VASP relaxed six defect structures with PBEsol, and then, with r²SCAN+rVV10, the best at each charge that the defect held. A relaxation stops, often at its first step in the second functional, once it is predicted to gain under 4 meV more in the first or 8 meV in the second, and that gain is counted. One that runs out of steps may have up to 50 meV left. The size correction (after Kumagai and Oba) uses a static permittivity of 9.9 to 10.2 by axis.", "The remaining notes are on the crystal's structure and ground state.", "r²SCAN+rVV10 puts Cu's and Ag's filled d levels too high, so such a compound's gap is typically 0.6 to 1.1 eV too narrow, and can close.", "With spin–orbit coupling a gap in r²SCAN+rVV10 is usually too narrow, so it needn't be nearer the real one than the gap without."], "structure": {"cell": {"a": 6.43, "c": 12.526}, "sites": [["Ag", "2a", 0, 0, 0], ["Cd", "4d", 0, 0.5, 0.25], ["Al", "2b", 0, 0, 0.5], ["Te", "8i", 0.2391, 0.2391, 0.3825]], "relaxed_in": "r²SCAN+rVV10", "starting_structure": "a calculated one, made by putting other elements into a structure from the Materials Project or the Crystallography Open Database and relaxing it with the learned potential PET-OMat"}, "values": {"host_band_gap_eV": 1.82, "stable_charges": [0, -1], "transition_levels": [{"charges": "0/-1", "above_valence_band_eV": 0.06, "below_conduction_band_eV": 1.77, "kind": "shallow acceptor"}], "formation_energy_with_fermi_level_at_valence_band_top_eV": {"0": 0.92, "-1": 0.97}, "formation_energy_with_fermi_level_in_mid_gap_eV": 0.06, "growth_for_these_energies": {"favours_the_defect": "most", "chemical_potentials_from_elements_at_0_K_eV": {"Ag": -0.17}, "in_equilibrium_with": ["elemental Te", "solid CdTe from the Materials Project", "solid CdAl₂Te₄ from the Materials Project"]}, "opposite_growth": {"chemical_potentials_from_elements_at_0_K_eV": {"Ag": 0.0}, "in_equilibrium_with": ["elemental Ag"], "adds_to_formation_energy_eV": 0.17}}, "ground_state": {"method": "r²SCAN+rVV10", "program": "our DFT code", "energy_above_hull_meV_per_atom": 1, "magnetic_order": "none"}, "notes_on_the_results": {"notes": ["Aligned by the mean electrostatic potential, HSE06's valence-band top lies 0.27 eV below r²SCAN+rVV10's, and its conduction-band bottom 0.15 eV above r²SCAN+rVV10's, whose gap is 1.40 eV with the supercell's settings. These values leave out spin–orbit coupling, which narrows the ground state's gap by 0.20 eV. Unless it is said below, a deep level stays put while those edges move, so its depth changes by that edge's shift.", "The level (0/−1) is shallow: no deeper state of its hole was found by a search that began in PBEsol, and a hydrogen-like model with a calculated band mass of 0.42 free-electron masses binds it by roughly 0.056 eV.", "At a charge of −1, its 4 nearest Te (at first 2.79 Å away) move about 0.15 Å inwards.", "With the Fermi level less than 0.85 eV below the conduction-band bottom its energy is below zero, so it would form until it had pushed the Fermi level back."]}, "run_times": {"this_property": ["Our DFT code, r²SCAN single point, 2 runs (8 atoms): 5 s (32 k-points) and 8 s (147 k-points) on 4 vCPUs.", "Our DFT code, r²SCAN single point with band energies, 3 runs (8 atoms): from 6 s (32 k-points, bands at 3 k-points) to 9 s (75 k-points, bands at 4 k-points) on 4 vCPUs, summing to 24 s.", "Our DFT code, HSE06 single point with band energies (8 atoms, 75 k-points, bands at 1 k-point): 62 s on 16 vCPUs (AMD EPYC).", "Our DFT code, r²SCAN DFPT Γ-point phonons, permittivity and Born charges with their ground state (8 atoms, 5×5×5 k-mesh, further k-points of its own for the field's response): 63 s on 16 vCPUs (AMD EPYC).", "pydefect, finite-size charge corrections, 5 runs: 2 s each on 4 vCPUs, summing to 10 s.", "Its runs, timed or not, include those on the perfect crystal, and any on an element, but not those behind its hull of competing phases."]}}